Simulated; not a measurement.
{"series": "Capture at the (+1/0) level of defects on a site of Be in wurtzite BeO", "what_changes": "the atom that is put in", "about": "These values are gathered from the members' own records, and the series may have further members that aren't given here. A pair of members is compared in the methods that have both. The methods disagree on it if two put it in opposite orders, each by more than any stated margin, and it's otherwise too close to tell if one is within that margin. Signs are counted likewise. A percentage is null where the mean size is within the margin. Agreement between methods doesn't show that they're right.", "quantities": [{"quantity": "the level above the valence band, in eV", "methods_and_checks": ["DFT, in supercells of 120 to 224 sites, with the screened hybrid HSE06, r²SCAN with 1/ε∞ of exact exchange (DD-r²SCAN), the middle-range hybrid HISS and plain r²SCAN. Each has its own band edges and its own curves, along the line between the two charges' minima. A small v is a vacancy. HSE06's levels passed their lab check, missing 55 measured ones, mostly in Si, Ge and GaN, by 0.13 eV on average (10% of the gap), while HISS's and r²SCAN's failed it. HSE06's differences within a host missed by 0.14 eV, nearly their own mean size, its only three in oxides were about 0.4 eV too shallow, and no gate oxide or silicon nitride was checked."], "members": [{"member": "v_Be", "note": "Its own record has further notes.", "HSE06": 1.19, "DD-r²SCAN": 2.29, "HISS": 1.65, "r²SCAN": 0.47}, {"member": "Li_Be", "note": "It's outside the gap in r²SCAN.", "HSE06": 0.1, "DD-r²SCAN": 1.23, "HISS": 0.59, "r²SCAN": -0.17}, {"member": "B_Be", "note": "0 is never the stable charge. Its own record has further notes.", "HSE06": 8.08, "DD-r²SCAN": 9.26, "HISS": 8.84, "r²SCAN": 7.2}], "agreement": {"margin": 0.03, "all methods": {"on_each_member's_sign": {"agree": 2, "disagree": 1}, "on_each_pair's_order": {"agree": 3, "disagree": 0}}, "DD-r²SCAN against HSE06": {"on_each_member's_sign": {"agree": 3, "disagree": 0}, "on_each_pair's_order": {"agree": 3, "disagree": 0}, "mean_difference": 1.14, "mean_absolute_difference_as_percent_of_the_mean_size": 36.4, "mean_absolute_difference_in_changes_between_members_as_percent_of_their_mean_size": 1.0}, "HISS against HSE06": {"on_each_member's_sign": {"agree": 3, "disagree": 0}, "on_each_pair's_order": {"agree": 3, "disagree": 0}, "mean_difference": 0.57, "mean_absolute_difference_as_percent_of_the_mean_size": 18.2, "mean_absolute_difference_in_changes_between_members_as_percent_of_their_mean_size": 3.8}, "r²SCAN against HSE06": {"on_each_member's_sign": {"agree": 2, "disagree": 1}, "on_each_pair's_order": {"agree": 3, "disagree": 0}, "mean_difference": -0.623, "mean_absolute_difference_as_percent_of_the_mean_size": 20.0, "mean_absolute_difference_in_changes_between_members_as_percent_of_their_mean_size": 7.6}}}, {"quantity": "the mean of the two charges' relaxation energies, in eV", "methods_and_checks": ["DFT, in supercells of 120 to 224 sites, with the screened hybrid HSE06, r²SCAN with 1/ε∞ of exact exchange (DD-r²SCAN), the middle-range hybrid HISS and plain r²SCAN. Each has its own band edges and its own curves, along the line between the two charges' minima. A small v is a vacancy. These missed their lab check: 20 in HSE06, mostly in GaN, were too large by 0.17 eV on average (53% of their mean), as an offset and not a factor, though changes within a host were good to 28%."], "members": [{"member": "v_Be", "note": "Its own record has further notes.", "HSE06": 0.96, "DD-r²SCAN": 1.32, "HISS": 1.28, "r²SCAN": 0.63}, {"member": "Li_Be", "note": "HSE06's, DD-r²SCAN's, HISS's and r²SCAN's rest on an extended curve.", "HSE06": 1.0, "DD-r²SCAN": 1.52, "HISS": 1.47, "r²SCAN": 0.39}, {"member": "B_Be", "note": "0 is never the stable charge. Its own record has further notes. HSE06's, DD-r²SCAN's, HISS's and r²SCAN's rest on an extended curve.", "HSE06": 3.66, "DD-r²SCAN": 4.01, "HISS": 3.96, "r²SCAN": 3.61}], "agreement": {"margin": 0.03, "all methods": {"on_each_member's_sign": {"agree": 3, "disagree": 0}, "on_each_pair's_order": {"agree": 2, "disagree": 1}}, "DD-r²SCAN against HSE06": {"on_each_member's_sign": {"agree": 3, "disagree": 0}, "on_each_pair's_order": {"agree": 3, "disagree": 0}, "mean_difference": 0.41, "mean_absolute_difference_as_percent_of_the_mean_size": 21.9, "mean_absolute_difference_in_changes_between_members_as_percent_of_their_mean_size": 6.3}, "HISS against HSE06": {"on_each_member's_sign": {"agree": 3, "disagree": 0}, "on_each_pair's_order": {"agree": 3, "disagree": 0}, "mean_difference": 0.363, "mean_absolute_difference_as_percent_of_the_mean_size": 19.4, "mean_absolute_difference_in_changes_between_members_as_percent_of_their_mean_size": 6.3}, "r²SCAN against HSE06": {"on_each_member's_sign": {"agree": 3, "disagree": 0}, "on_each_pair's_order": {"agree": 2, "disagree": 1}, "mean_difference": -0.33, "mean_absolute_difference_as_percent_of_the_mean_size": 17.6, "mean_absolute_difference_in_changes_between_members_as_percent_of_their_mean_size": 20.7}}}, {"quantity": "the classical barrier to capturing a hole, in eV, where the level is in the gap and the curves give one under 2.5", "methods_and_checks": ["DFT, in supercells of 120 to 224 sites, with the screened hybrid HSE06, r²SCAN with 1/ε∞ of exact exchange (DD-r²SCAN), the middle-range hybrid HISS and plain r²SCAN. Each has its own band edges and its own curves, along the line between the two charges' minima. A small v is a vacancy. These missed their lab check: half of 16 in HSE06 were 0.12 to 2.3 eV where the measured activation energy is under 0.09, so a high one doesn't show that the real capture is slow."], "members": [{"member": "v_Be", "note": "Its own record has further notes. HSE06's rests on an extended curve. In DD-r²SCAN and HISS the carrier moves to other atoms on the way to the valence band, and the curves follow it.", "HSE06": 0.02, "HISS": 0.07, "r²SCAN": 0.01}, {"member": "Li_Be", "note": "HSE06's and DD-r²SCAN's rest on an extended curve.", "DD-r²SCAN": 0.01}, {"member": "B_Be", "note": "0 is never the stable charge. Its own record has further notes. HSE06's is over 2.5."}]}]}